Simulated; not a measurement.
{"formula": "Ca3As2P", "space_group": "P-62m", "property": "piezoelectric response", "method": {"name": "r²SCAN+rVV10, from the Berry phases and stresses of strained cells, the Born charges and the vibrations at Γ, at 0 K, with the response to a field in r²SCAN", "program": "dft", "known_error": "In our tests of r²SCAN on three crystals like wurtzite, d₃₃ was 2 to 20% from the measured one, and a soft crystal's coefficients, or those whose electrons' and atoms' parts largely cancel, can be much further off."}, "notes": ["The coefficients are the independent ones of one domain, in Voigt's notation, with x along a and y in the plane of a and b. e is for a held strain, and d for a free crystal. Both change sign in the inverted crystal."], "caution": "Some of these results are doubtful; see the notes after them.", "structure": {"cell": {"a": 7.751, "c": 5.824}, "sites": [["Ca", "3f", 0.3063, 0, 0], ["Ca", "3g", 0.6519, 0, 0.5], ["As", "4h", "1/3", "2/3", 0.2181], ["P", "2e", 0, 0, 0.3051]], "relaxed_in": "r²SCAN+rVV10", "starting_structure": "a calculated one, made by putting other elements into a structure from the Materials Project or the Crystallography Open Database and relaxing it with the learned potential PET-OMat"}, "values": {"largest_longitudinal_e_C_per_m2": 0.02, "largest_longitudinal_d_pC_per_N": 0.3, "largest_shear_d_pC_per_N": 0.5, "size_of_hydrostatic_d_pC_per_N": 0.0, "largest_longitudinal_g_mV_m_per_N": 2.9, "largest_thickness_coupling_k2_percent": 0.0, "largest_shear_thickness_coupling_k2_percent": 0.0, "largest_clamped_film_e31f_C_per_m2": 0.02, "largest_harvesting_figure_GPa": 0.01, "e_C_per_m2": {"e11": -0.02}, "d_pC_per_N": {"d11": -0.3}, "elastic_constants_GPa": {"C11": 100, "C12": 37.4, "C13": 24.9, "C33": 114, "C44": 35.0}}, "ground_state": {"method": "r²SCAN+rVV10", "program": "dft", "energy_above_hull_meV_per_atom": 0, "magnetic_order": "none"}, "notes_on_the_results": {"notes": ["Those differ slightly, which adds to the error of any difference between the runs, and can by itself fail a check.", "The longitudinal e is largest in size along a, at −0.02 C/m². Of that, −0.01 comes from the electrons with the atoms held, and −0.01 from the atoms' shifts.", "A plate's most nearly longitudinal thickness vibration has a coupling k² of under 0.1%, however the plate is cut. A shear thickness vibration's k² is under 0.1% in any cut.", "In a film that its substrate holds in the plane, the transverse coefficient e₃₁,f, which is the charge on its faces for a stretch in the plane, is up to 0.02 C/m² in size, with the film's normal along a. The harvesting figure e₃₁,f²/ε is under 0.1 GPa.", "In size, the largest longitudinal d is 0.3 pC/N, along a. The largest voltage coefficient g of a plate with electrodes on its faces, which is d over the free crystal's permittivity, both along its normal, is 2.9 mV m/N, along a. The largest shear coefficient of any cut is 0.5 pC/N in size, with the field along the lattice's [1 −1 0], and the shear in a plane that contains the field. The crystal isn't polar, so an equal pressure on all sides gives no polarisation.", "No total e here reaches 0.1 C/m², and two programs' values can differ by 0.02 C/m², so e and the figures that follow from it are rough.", "The remaining notes are on the crystal's structure and ground state.", "In r²SCAN+rVV10, a gap as narrow as this crystal's is often half the real one, or less."]}, "run_times": {"this_property": ["r²SCAN+rVV10 finite-difference Γ-point phonons with their ground state (12 atoms, 96 k-points): 50 s on 16 vCPUs (AMD EPYC).", "r²SCAN DFPT permittivity and Born charges with their ground state (12 atoms, 96 k-points, 1,400-point k-mesh for the density and further k-points of its own for the field's response): 3.0 min on 16 vCPUs (AMD EPYC).", "r²SCAN+rVV10 single point with Berry-phase polarisation, 2 runs (12 atoms, 150 k-points): 18 to 20 s each on 4 vCPUs (AMD EPYC).", "r²SCAN+rVV10 single point with Berry-phase polarisation (12 atoms, 150 k-points): 12 s on 16 vCPUs (AMD EPYC).", "r²SCAN+rVV10 single point with Berry-phase polarisation (12 atoms, 150 k-points): 54 s on 4 vCPUs (AMD EPYC).", "r²SCAN+rVV10 single point with Berry-phase polarisation (12 atoms, 150 k-points): 44 s on 16 vCPUs (AMD EPYC).", "Together these used 82 vCPU-minutes."]}}